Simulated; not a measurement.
{"series": "Core levels after adsorption of SiCl4 on bare HfO₂", "what_changes": "its form and face", "about": "These values are gathered from the members' own records, and the series may have further members that aren't given here. A pair of members is compared in the methods that have both. The methods disagree on it if two put it in opposite orders, each by more than any stated margin, and it's otherwise too close to tell if one is within that margin. Signs are counted likewise. A percentage is null where the mean size is within the margin. Agreement between methods doesn't show that they're right.", "quantities": [{"quantity": "Si 2p3/2 binding energy from the clean face's vacuum level, in eV", "methods_and_checks": ["Plane-wave PAW DFT in VASP 6.6.1, as the difference of total energies with and without a core hole, corrected on a surface for the hole's periodic images. Each functional takes the same structure, which r²SCAN+rVV10 in our DFT code relaxed, mostly from a learned potential's proposal. Each element's binding energies are tied to one measured line, so the functionals' agreement on their size shows little, and it's their changes between members that test them. The runs have a frozen core, and on our test molecules r²SCAN's 2p shifts of Al, Si, P and S were on average 6 to 7% larger than all-electron PySCF's, by up to 0.6 eV, and some metals' were off by as large a share or more. A small shift whose initial- and final-state parts nearly cancel can be off by a larger one. A member with unlike atoms of an element gives the sort that its note names. Unless the quantity names an element, that atom can be of another element from one member to the next, as the one that binds comes first. Outside metals each face has its own zero, its vacuum level, so a change of binding energy between faces includes that of their potentials, and spectra wouldn't show it as it stands. Members can differ in their site and coverage, and their own records have the known errors."], "members": [{"member": "bare monoclinic HfO₂(-111)", "note": "2p3/2 of Si in SiCl4, bonded to 4 Cl, and to O of the surface; its sort is unchecked against measurements", "r²SCAN": 108.35, "HSE06": 108.46, "PBEsol": 108.1}, {"member": "bare monoclinic HfO₂(001)", "note": "2p3/2 of Si in SiCl4, bonded to 4 Cl, and to 2 O of the surface; its sort is unchecked against measurements", "r²SCAN": 108.01, "HSE06": 108.12, "PBEsol": 107.8}], "agreement": {"margin": 0.1, "all methods": {"on_each_member's_sign": {"agree": 2, "disagree": 0}, "on_each_pair's_order": {"agree": 1, "disagree": 0}}, "HSE06 against r²SCAN": {"on_each_member's_sign": {"agree": 2, "disagree": 0}, "on_each_pair's_order": {"agree": 1, "disagree": 0}, "mean_difference": 0.11, "mean_absolute_difference_as_percent_of_the_mean_size": 0.1, "mean_absolute_difference_in_changes_between_members_as_percent_of_their_mean_size": 0.0}, "PBEsol against r²SCAN": {"on_each_member's_sign": {"agree": 2, "disagree": 0}, "on_each_pair's_order": {"agree": 1, "disagree": 0}, "mean_difference": -0.23, "mean_absolute_difference_as_percent_of_the_mean_size": 0.2, "mean_absolute_difference_in_changes_between_members_as_percent_of_their_mean_size": 11.8}}}, {"quantity": "shift from free SiCl4's Si bonded to 4 Cl, in eV", "methods_and_checks": ["Plane-wave PAW DFT in VASP 6.6.1, as the difference of total energies with and without a core hole, corrected on a surface for the hole's periodic images. Each functional takes the same structure, which r²SCAN+rVV10 in our DFT code relaxed, mostly from a learned potential's proposal. Each element's binding energies are tied to one measured line, so the functionals' agreement on their size shows little, and it's their changes between members that test them. The runs have a frozen core, and on our test molecules r²SCAN's 2p shifts of Al, Si, P and S were on average 6 to 7% larger than all-electron PySCF's, by up to 0.6 eV, and some metals' were off by as large a share or more. A small shift whose initial- and final-state parts nearly cancel can be off by a larger one. A member with unlike atoms of an element gives the sort that its note names. Unless the quantity names an element, that atom can be of another element from one member to the next, as the one that binds comes first. Outside metals each face has its own zero, its vacuum level, so a change of binding energy between faces includes that of their potentials, and spectra wouldn't show it as it stands. Members can differ in their site and coverage, and their own records have the known errors."], "members": [{"member": "bare monoclinic HfO₂(-111)", "note": "2p3/2 of Si in SiCl4, bonded to 4 Cl, and to O of the surface; counted from free SiCl4's Si bonded to 4 Cl; its sort is unchecked against measurements", "r²SCAN": -1.85, "HSE06": -1.81, "PBEsol": -1.88}, {"member": "bare monoclinic HfO₂(001)", "note": "2p3/2 of Si in SiCl4, bonded to 4 Cl, and to 2 O of the surface; counted from free SiCl4's Si bonded to 4 Cl; its sort is unchecked against measurements", "r²SCAN": -2.19, "HSE06": -2.16, "PBEsol": -2.19}], "agreement": {"margin": 0.1, "all methods": {"on_each_member's_sign": {"agree": 2, "disagree": 0}, "on_each_pair's_order": {"agree": 1, "disagree": 0}}, "HSE06 against r²SCAN": {"on_each_member's_sign": {"agree": 2, "disagree": 0}, "on_each_pair's_order": {"agree": 1, "disagree": 0}, "mean_difference": 0.035, "mean_absolute_difference_as_percent_of_the_mean_size": 1.7, "mean_absolute_difference_in_changes_between_members_as_percent_of_their_mean_size": 2.9}, "PBEsol against r²SCAN": {"on_each_member's_sign": {"agree": 2, "disagree": 0}, "on_each_pair's_order": {"agree": 1, "disagree": 0}, "mean_difference": -0.015, "mean_absolute_difference_as_percent_of_the_mean_size": 0.7, "mean_absolute_difference_in_changes_between_members_as_percent_of_their_mean_size": 8.8}}}, {"quantity": "Cl 2p3/2 binding energy from the clean face's vacuum level, in eV", "methods_and_checks": ["Plane-wave PAW DFT in VASP 6.6.1, as the difference of total energies with and without a core hole, corrected on a surface for the hole's periodic images. Each functional takes the same structure, which r²SCAN+rVV10 in our DFT code relaxed, mostly from a learned potential's proposal. Each element's binding energies are tied to one measured line, so the functionals' agreement on their size shows little, and it's their changes between members that test them. The runs have a frozen core, and on our test molecules r²SCAN's 2p shifts of Al, Si, P and S were on average 6 to 7% larger than all-electron PySCF's, by up to 0.6 eV, and some metals' were off by as large a share or more. A small shift whose initial- and final-state parts nearly cancel can be off by a larger one. A member with unlike atoms of an element gives the sort that its note names. Unless the quantity names an element, that atom can be of another element from one member to the next, as the one that binds comes first. Outside metals each face has its own zero, its vacuum level, so a change of binding energy between faces includes that of their potentials, and spectra wouldn't show it as it stands. Members can differ in their site and coverage, and their own records have the known errors."], "members": [{"member": "bare monoclinic HfO₂(-111)", "note": "2p3/2 of Cl in SiCl4, bonded to Si, and to Hf of the surface; its sort is unchecked against measurements", "r²SCAN": 204.44, "HSE06": 204.43, "PBEsol": 204.43}, {"member": "bare monoclinic HfO₂(001)", "note": "2p3/2 of Cl in SiCl4, bonded to Si, and to 2 Hf of the surface; its sort is unchecked against measurements", "r²SCAN": 204.66, "HSE06": 204.67, "PBEsol": 204.68}], "agreement": {"margin": 0.1, "all methods": {"on_each_member's_sign": {"agree": 2, "disagree": 0}, "on_each_pair's_order": {"agree": 1, "disagree": 0}}, "HSE06 against r²SCAN": {"on_each_member's_sign": {"agree": 2, "disagree": 0}, "on_each_pair's_order": {"agree": 1, "disagree": 0}, "mean_difference": 0.0, "mean_absolute_difference_as_percent_of_the_mean_size": 0.0, "mean_absolute_difference_in_changes_between_members_as_percent_of_their_mean_size": 9.1}, "PBEsol against r²SCAN": {"on_each_member's_sign": {"agree": 2, "disagree": 0}, "on_each_pair's_order": {"agree": 1, "disagree": 0}, "mean_difference": 0.005, "mean_absolute_difference_as_percent_of_the_mean_size": 0.0, "mean_absolute_difference_in_changes_between_members_as_percent_of_their_mean_size": 13.6}}}, {"quantity": "shift from free SiCl4's Cl bonded to Si, in eV", "methods_and_checks": ["Plane-wave PAW DFT in VASP 6.6.1, as the difference of total energies with and without a core hole, corrected on a surface for the hole's periodic images. Each functional takes the same structure, which r²SCAN+rVV10 in our DFT code relaxed, mostly from a learned potential's proposal. Each element's binding energies are tied to one measured line, so the functionals' agreement on their size shows little, and it's their changes between members that test them. The runs have a frozen core, and on our test molecules r²SCAN's 2p shifts of Al, Si, P and S were on average 6 to 7% larger than all-electron PySCF's, by up to 0.6 eV, and some metals' were off by as large a share or more. A small shift whose initial- and final-state parts nearly cancel can be off by a larger one. A member with unlike atoms of an element gives the sort that its note names. Unless the quantity names an element, that atom can be of another element from one member to the next, as the one that binds comes first. Outside metals each face has its own zero, its vacuum level, so a change of binding energy between faces includes that of their potentials, and spectra wouldn't show it as it stands. Members can differ in their site and coverage, and their own records have the known errors."], "members": [{"member": "bare monoclinic HfO₂(-111)", "note": "2p3/2 of Cl in SiCl4, bonded to Si, and to Hf of the surface; counted from free SiCl4's Cl bonded to Si; its sort is unchecked against measurements", "r²SCAN": -2.27, "HSE06": -2.29, "PBEsol": -2.27}, {"member": "bare monoclinic HfO₂(001)", "note": "2p3/2 of Cl in SiCl4, bonded to Si, and to 2 Hf of the surface; counted from free SiCl4's Cl bonded to Si; its sort is unchecked against measurements", "r²SCAN": -2.06, "HSE06": -2.05, "PBEsol": -2.01}], "agreement": {"margin": 0.1, "all methods": {"on_each_member's_sign": {"agree": 2, "disagree": 0}, "on_each_pair's_order": {"agree": 1, "disagree": 0}}, "HSE06 against r²SCAN": {"on_each_member's_sign": {"agree": 2, "disagree": 0}, "on_each_pair's_order": {"agree": 1, "disagree": 0}, "mean_difference": -0.005, "mean_absolute_difference_as_percent_of_the_mean_size": 0.7, "mean_absolute_difference_in_changes_between_members_as_percent_of_their_mean_size": 14.3}, "PBEsol against r²SCAN": {"on_each_member's_sign": {"agree": 2, "disagree": 0}, "on_each_pair's_order": {"agree": 1, "disagree": 0}, "mean_difference": 0.025, "mean_absolute_difference_as_percent_of_the_mean_size": 1.2, "mean_absolute_difference_in_changes_between_members_as_percent_of_their_mean_size": 23.8}}}, {"quantity": "shift from the substrate's own line, of a surface atom that the species has changed, in eV", "methods_and_checks": ["Plane-wave PAW DFT in VASP 6.6.1, as the difference of total energies with and without a core hole, corrected on a surface for the hole's periodic images. Each functional takes the same structure, which r²SCAN+rVV10 in our DFT code relaxed, mostly from a learned potential's proposal. Each element's binding energies are tied to one measured line, so the functionals' agreement on their size shows little, and it's their changes between members that test them. The runs have a frozen core, and on our test molecules r²SCAN's 2p shifts of Al, Si, P and S were on average 6 to 7% larger than all-electron PySCF's, by up to 0.6 eV, and some metals' were off by as large a share or more. A small shift whose initial- and final-state parts nearly cancel can be off by a larger one. A member with unlike atoms of an element gives the sort that its note names. Unless the quantity names an element, that atom can be of another element from one member to the next, as the one that binds comes first. Outside metals each face has its own zero, its vacuum level, so a change of binding energy between faces includes that of their potentials, and spectra wouldn't show it as it stands. Members can differ in their site and coverage, and their own records have the known errors."], "members": [{"member": "bare monoclinic HfO₂(-111)", "note": "4f7/2 of surface Hf bonded to 6 O, and to Cl of the species; its sort is unchecked against measurements", "r²SCAN": 0.15, "HSE06": 0.17, "PBEsol": 0.12}, {"member": "bare monoclinic HfO₂(001)", "note": "4f7/2 of surface Hf bonded to 5 O, and to Cl of the species; its sort is unchecked against measurements", "r²SCAN": 0.13, "HSE06": 0.16, "PBEsol": 0.12}], "agreement": {"margin": 0.1, "all methods": {"on_each_member's_sign": {"agree": 2, "disagree": 0}, "on_each_pair's_order": {"agree": 0, "disagree": 0, "too_close_to_tell": 1}}, "HSE06 against r²SCAN": {"on_each_member's_sign": {"agree": 2, "disagree": 0}, "on_each_pair's_order": {"agree": 0, "disagree": 0, "too_close_to_tell": 1}, "mean_difference": 0.025, "mean_absolute_difference_as_percent_of_the_mean_size": 17.9, "mean_absolute_difference_in_changes_between_members_as_percent_of_their_mean_size": null}, "PBEsol against r²SCAN": {"on_each_member's_sign": {"agree": 2, "disagree": 0}, "on_each_pair's_order": {"agree": 0, "disagree": 0, "too_close_to_tell": 1}, "mean_difference": -0.02, "mean_absolute_difference_as_percent_of_the_mean_size": 14.3, "mean_absolute_difference_in_changes_between_members_as_percent_of_their_mean_size": null}}}]}